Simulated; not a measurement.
{"material": "amorphous Fe₅₉Co₁₈Nb₁₆P₇", "nominal_atomic_percent": {"Co": 18.0, "Fe": 59.0, "Nb": 16.0, "P": 7.0}, "how_its_cells_were_made": "The learned potential PET-OMat-S 1.0 cooled 4 melts of about 100 atoms (starting temperature 1800 to 2000 K) at 20 to 22 K/ps, with its pressure corrected to DFT's, to 45% of their starting temperature, and then to 300 K in a few ps. VASP, in r²SCAN at one k-point, with collinear spin from a ferromagnetic start, then relaxed each glass's atoms and volume at 0 K. So fast a quench leaves more disorder than a real glass has, and the composition may really crystallise or unmix.", "cell": "Number 4 of 4. One cell's values scatter about the glass's.", "atoms_in_the_cell": {"Co": 19, "Fe": 60, "Nb": 16, "P": 7}, "structure": {"method": "A learned potential's quench, relaxed in r²SCAN by VASP.", "cubic_cell_side_angstrom": 10.9, "positions_angstrom": {"Co": [[2.89, 8.71, 1.75], [1.02, 1.32, 9.26], [2.13, 9.14, 4.05], [4.51, 7.87, 3.59], [1.45, 1.52, 0.74], [9.2, 5.23, 4.56], [10.83, 5.02, 6.45], [4.23, 8.91, 7.87], [5.84, 10.56, 7.08], [8.48, 2.45, 4.5], [4.01, 7.02, 5.97], [2.33, 6.91, 3.6], [7.06, 1.92, 6.77], [5.26, 8.63, 1.35], [6.3, 7.87, 7.05], [3.28, 3.24, 4.03], [8.04, 6.5, 10.68], [1.49, 6.24, 1.17], [2.2, 10.29, 10.32]], "Fe": [[0.42, 3.25, 8.14], [8.61, 10.86, 3.99], [10.16, 2.88, 10.72], [3.9, 6.41, 1.68], [4.83, 10.59, 9.71], [8.4, 9.32, 7.87], [5.95, 5.63, 6.24], [4.76, 1.67, 2.84], [2.02, 8.31, 6.31], [5.55, 2.09, 0.25], [4.6, 6.59, 8.4], [4.37, 10.24, 3.33], [1.82, 0.17, 5.42], [10.67, 1.2, 4.91], [6.82, 6.92, 4.52], [5.56, 6.35, 10.76], [3.71, 0.18, 1.12], [3.28, 2.92, 1.32], [8.65, 9.68, 10.33], [8.61, 6.12, 2.18], [6.96, 5.7, 8.63], [5.03, 1.75, 8.17], [0.84, 3.57, 1.77], [3.93, 4.15, 6.51], [1.01, 10.25, 1.5], [9.75, 2.79, 6.47], [9.2, 10.0, 1.75], [3.33, 1.64, 10.1], [7.4, 3.06, 9.14], [8.71, 0.46, 6.52], [9.39, 1.69, 8.7], [3.81, 9.82, 5.65], [3.97, 1.33, 5.33], [7.97, 4.3, 6.42], [0.54, 8.12, 2.48], [10.38, 0.37, 10.75], [0.29, 6.97, 5.06], [5.23, 4.09, 2.09], [8.26, 1.59, 0.35], [10.19, 5.2, 0.56], [6.35, 0.48, 4.68], [10.07, 7.88, 0.56], [2.18, 5.22, 5.19], [2.12, 1.19, 3.2], [6.81, 9.13, 3.24], [7.79, 9.22, 5.62], [6.25, 6.48, 2.17], [7.14, 2.28, 2.54], [3.92, 8.43, 10.39], [4.56, 5.48, 4.08], [2.3, 8.01, 8.65], [0.05, 10.14, 3.64], [7.62, 8.24, 1.18], [1.81, 2.67, 6.17], [0.06, 7.26, 7.53], [0.44, 6.56, 9.77], [7.18, 4.65, 3.54], [9.25, 3.76, 2.33], [3.02, 6.2, 10.25], [0.01, 5.77, 2.95]], "Nb": [[5.81, 3.15, 4.88], [9.17, 8.02, 3.68], [9.5, 4.84, 8.83], [6.49, 10.81, 1.38], [0.33, 3.53, 4.25], [7.42, 4.24, 0.5], [4.68, 4.12, 9.67], [8.66, 6.87, 6.55], [1.58, 4.02, 10.29], [7.16, 0.49, 9.19], [6.46, 8.49, 9.5], [10.48, 9.45, 5.98], [0.09, 9.49, 8.94], [2.81, 0.13, 7.81], [2.08, 5.44, 7.8], [10.17, 1.44, 2.34]], "P": [[2.43, 4.83, 2.74], [0.22, 0.76, 7.19], [2.82, 2.88, 8.25], [5.67, 8.91, 5.18], [9.19, 7.54, 9.1], [1.45, 8.26, 0.03], [5.98, 3.77, 7.49]]}}, "density": {"method": "The volume that VASP's r²SCAN gave after the learned potential's quench.", "known_error": "Against 31 measured amorphous metals it was 3% high on average, and its root-mean-square error in a change was 9%.", "g_per_cm3": 7.92}}